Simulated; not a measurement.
{"formula": "Y3Sc2", "space_group": "R-3m", "property": "magnetic moments under pressure", "method": {"name": "r²SCAN, from cells of slightly less and more volume with the shape and atoms relaxed, at 0 K", "program": "dft", "known_error": "In our tests of r²SCAN on three strongly magnetic metals, the net moment's fall with pressure was within 12% of the measured one in two of them, but three times too small in YFe₂, and in 29 crystals whose d ln m/d ln V was 1 or more, another meta-GGA found no magnetic order in half, and typically differed by a factor of two in the rest."}, "notes": ["The remaining notes are on the crystal's structure and ground state.", "A non-collinear magnetic order, of which none was calculated, may be lower.", "r²SCAN can give a metal moments that are too large, or that the real one lacks, and can choose the wrong order."], "caution": "The crystal's structure or ground state is in some doubt; see the notes after the results.", "values": {"log_moment_slope_with_log_volume": 0.52, "hydrostatic_bulk_modulus_GPa": 42.2}, "structure": {"cell": {"a": 3.502, "c": 42.703}, "sites": [["Y", "3a", 0, 0, 0], ["Y", "6c", 0, 0, 0.2021], ["Sc", "6c", 0, 0, 0.3991]], "relaxed_in": "r²SCAN", "starting_structure": "a calculated one from the Alexandria database"}, "ground_state": {"method": "r²SCAN", "program": "dft", "energy_above_hull_meV_per_atom": 88, "magnetic_order": "antiferromagnetic"}, "notes_on_the_results": {"notes": ["With 2% less and more volume (steps of 0.02 in ln V), and the shape and atoms relaxed, in the same magnetic order, the pressure changes by +0.87 and −0.82 GPa, which is a bulk modulus of 42.2 GPa. Each 1% of volume changes a by 0.32% and c by 0.37%.", "The integral of the spin density's size, which is 0.83 μB per atom, changes by −1.12% when squeezed and by +0.97% when stretched, so d ln m/d ln V is 0.52.", "The remaining notes are on the crystal's structure and ground state.", "Another structure of this formula, one from Alexandria in space group C2/c, lies 49 meV per atom below the crystal."]}, "run_times": {"this_property": ["r²SCAN relaxation in a fixed cell, 5 runs (10 atoms, 400 k-points, spin-polarised): from 41 s (1 step) to 1.8 min (3 steps) on 16 vCPUs (Intel Xeon), summing to 5.1 min."]}}